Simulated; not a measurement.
{"material": "Pm-3m AuZn(110) on Pmmn Cu₃Sn(001)", "family": "joints between two conductors", "design": {"substrate": "Cu3Sn", "film": "AuZn", "fit": 1}, "method": "One abrupt interface between two stoichiometric slabs in vacuum, at 0 K, with the film strained to the substrate. Indices are on the axes of each space group's standard setting. Each crystal was relaxed beforehand in r²SCAN+rVV10 in VASP. The learned potential PET-MAD ranked its faces and endings, and with D3 chose the arrangement, and but for magnetic metals and some other magnets set the film's thinning and inner displacements and each slab's far face, which DFT holds as they are. r²SCAN+rVV10 in our DFT code (PAW, 480 eV, dipole correction) relaxed up to 6 Å on each side of the interface, and the same atoms of each slab alone, for up to three pairs of endings. The values are those of the pair with the highest work of separation less the cost of its two cuts, which is the potential's less what the bare slabs gain in DFT.", "check_against_measurements": {"summary": "The works were compared with published values for 30 pairs. The 6 pairs of solid elements, whose values rest on estimated surface energies, were 0.27 J/m² off (root mean square), but the 24 of a metal on a carbide, nitride or boride, mostly measured as liquid drops and then raised by 28% (the median by which the solid metals' calculated surface energies exceed their liquids' measured surface tensions), were 1.3 J/m² too high on average, and their differences hardly beat predicting none (1.15 against 1.26 J/m²). The work functions of 41 faces, nearly all of elements, were 0.31 eV off, and 0.11 eV too low on average. Works between other compounds, and the distance, are unchecked. About a fifth of the library was added after this comparison: most of its magnets, ordered alloys and semimetals, every crystal of over 24 atoms, and those with Pr, Nd or a noble gas.", "properties": {"work of separation": {"bar": "missed, with an error in a change of 1.18 J/m², against a bar of 0.45 and 1.44 for predicting no change", "least_change_taken_as_resolved": "1.45 J/m²"}, "contact potential": {"bar": "missed, with an error in a change of 0.41 eV, against a bar of 0.30 and 0.82 for predicting no change", "least_change_taken_as_resolved": "0.45 eV"}}}, "warnings": ["Nothing tests how far the two crystals would react in time, or whether this interface could be grown. Other faces, endings or oxygen contents can give very different values."], "caution": "Some of these results are doubtful; see the notes after them.", "substrate": {"formula": "Cu3Sn", "space_group": "Pmmn", "lattice_lengths_A": [4.282, 5.459, 4.757], "face": "(001)", "cells_in_the_ending": 1, "outer_planes_before_relaxing": "CuSn, Cu₂ at 0.9 Å, Cu₂ at 2.4 Å", "on_the_relaxed_bare_face": "each element's outermost atom lies at a depth of 0.0 Å for Sn and 0.5 Å for Cu", "bare_work_function_eV": 4.64}, "film": {"formula": "AuZn", "space_group": "Pm-3m", "lattice_lengths_A": [3.14, 3.14, 3.14], "face": "(110)", "cells_in_the_ending": 1, "outer_planes_before_relaxing": "AuZn, AuZn at 2.2 Å", "on_the_relaxed_bare_face": "each element's outermost atom lies at a depth of 0.0 Å for Zn and 0.1 Å for Au", "note": "The lattice lengths are the unstrained crystal's, and the bare levels the strained film's.", "bare_work_function_eV": 4.98}, "fit": "5 cells of AuZn(110) on 3 of Cu₃Sn(001), with [1-10] along [100], in 70.1 Å² and 132 atoms; the film is strained by +4.3% and −3.6% in the plane and −1.1% along its normal", "values": {"work_of_separation_J_per_m2": 1.93, "shortest_distance_across_A": 2.48, "contact_potential_eV": 0.35}, "standard_errors": {}, "definitions": {"work_of_separation_J_per_m2": "The energy to part the interface into two relaxed slabs, with the film still strained.", "shortest_distance_across_A": "The shortest distance between an atom of the substrate and one of the film.", "contact_potential_eV": "The film's work function less the substrate's, on the bare faces that join."}, "search": ["the learned potential PET-MAD, with D3's dispersion, relaxed 32 placings, and has a work of separation of 2.09 J/m² for this one", "Cu₃Sn ends, before relaxing and in one cell of its face, in CuSn, Cu₂ at 0.9 Å, Cu₂ at 2.4 Å", "AuZn ends, before relaxing and in one cell of its face, in AuZn, AuZn at 2.2 Å"], "other_endings": [], "bonding": "shortest distance across 2.48 Å (Zn–Cu, the film's atom first); contacts within 1.17 times their covalent radii and 0.7 Å of both atoms' shortest: Zn–Cu 17.1 per nm² at 2.48–2.68 Å, Au–Sn 8.6 per nm² at 2.70–2.99 Å, Au–Cu 8.6 per nm² at 2.71–3.05 Å, Zn–Sn 2.9 per nm² at 3.05 Å", "structure": {"cell_A": [[4.282, 0.0, 0.0], [0.0, 16.378, 0.0], [0.0, 0.0, 40.32]], "symbols": "Sn Cu Cu Cu Cu Cu Cu Sn Sn Cu Cu Cu Cu Cu Cu Sn Sn Cu Cu Cu Cu Cu Cu Sn Sn Cu Cu Cu Cu Cu Cu Sn Sn Cu Cu Cu Cu Cu Cu Sn Sn Cu Cu Cu Cu Cu Cu Sn Sn Cu Cu Cu Cu Cu Cu Sn Sn Cu Cu Cu Cu Cu Cu Sn Sn Cu Cu Cu Cu Cu Cu Sn Au Zn Au Zn Au Zn Au Zn Au Zn Au Zn Au Zn Au Zn Au Zn Au Zn Au Zn Au Zn Au Zn Au Zn Au Zn Au Zn Au Zn Au Zn Au Zn Au Zn Au Zn Au Zn Au Zn Au Zn Au Zn Au Zn Au Zn Au Zn Au Zn Au Zn", "substrate_atoms": 72, "positions_from_the_learned_potential_A": [[2.14, 0.0, 7.21], [2.14, 2.73, 7.61], [4.28, 4.07, 8.14], [0.0, 1.39, 8.13], [2.14, 4.15, 9.66], [2.14, 1.31, 9.66], [4.28, 0.0, 10.28], [0.0, 2.73, 10.51], [2.14, 0.0, 12.02], [2.14, 2.73, 12.2], [0.0, 4.08, 12.89], [0.0, 1.38, 12.89], [2.14, 4.11, 14.38], [2.14, 1.35, 14.38], [4.28, 0.0, 15.06], [0.0, 2.74, 15.24], [2.14, 0.01, 16.74], [2.15, 2.75, 16.97], [0.02, 4.12, 17.63], [0.01, 1.38, 17.56], [2.16, 4.16, 19.14], [2.15, 1.32, 19.11], [0.01, 16.36, 19.7], [0.01, 2.69, 19.9], [2.14, 5.46, 7.21], [2.14, 8.19, 7.61], [4.28, 9.53, 8.14], [0.0, 6.85, 8.13], [2.14, 9.61, 9.66], [2.14, 6.77, 9.66], [4.28, 5.46, 10.28], [0.0, 8.19, 10.51], [2.14, 5.46, 12.02], [2.14, 8.19, 12.2], [0.0, 9.54, 12.89], [0.0, 6.84, 12.89], [2.14, 9.57, 14.38], [2.14, 6.81, 14.38], [0.01, 5.46, 15.05], [0.0, 8.18, 15.24], [2.16, 5.46, 16.74], [2.15, 8.17, 16.96], [0.01, 9.54, 17.56], [0.02, 6.8, 17.63], [2.15, 9.6, 19.11], [2.17, 6.76, 19.14], [0.04, 5.46, 19.89], [0.01, 8.23, 19.9], [2.14, 10.92, 7.21], [2.14, 13.65, 7.61], [4.28, 14.99, 8.14], [0.0, 12.31, 8.13], [2.14, 15.07, 9.66], [2.14, 12.23, 9.66], [4.28, 10.92, 10.28], [0.0, 13.65, 10.51], [2.14, 10.92, 12.02], [2.14, 13.65, 12.2], [0.0, 15.0, 12.89], [0.0, 12.3, 12.89], [2.14, 15.03, 14.38], [2.14, 12.27, 14.38], [0.0, 10.92, 15.06], [4.28, 13.65, 15.22], [2.14, 10.91, 16.74], [2.13, 13.65, 16.91], [4.27, 14.98, 17.59], [4.27, 12.32, 17.59], [2.1, 15.03, 19.06], [2.1, 12.27, 19.06], [0.01, 10.94, 19.7], [4.15, 13.65, 19.98], [2.54, 13.65, 32.99], [0.4, 15.29, 33.11], [0.4, 13.65, 30.82], [2.54, 15.29, 30.85], [2.55, 13.65, 28.66], [0.4, 15.29, 28.66], [0.37, 13.65, 26.43], [2.5, 15.29, 26.51], [2.58, 13.65, 24.44], [0.36, 15.04, 23.73], [1.8, 13.65, 21.84], [2.23, 16.2, 21.21], [2.54, 0.55, 32.99], [0.4, 2.18, 33.11], [0.4, 0.55, 30.82], [2.54, 2.19, 30.85], [2.55, 0.55, 28.66], [0.4, 2.19, 28.66], [0.35, 0.46, 26.4], [2.49, 2.11, 26.43], [2.36, 0.36, 24.25], [0.2, 2.23, 24.44], [0.11, 0.8, 22.29], [2.25, 2.41, 22.17], [2.54, 3.82, 32.99], [0.4, 5.46, 33.11], [0.4, 3.82, 30.82], [2.54, 5.46, 30.85], [2.55, 3.82, 28.66], [0.4, 5.46, 28.66], [0.36, 3.77, 26.57], [2.49, 5.46, 26.54], [2.32, 3.9, 24.35], [0.18, 5.46, 24.53], [0.12, 4.02, 22.33], [2.23, 5.46, 21.37], [2.54, 7.1, 32.99], [0.4, 8.74, 33.11], [0.4, 7.1, 30.82], [2.54, 8.74, 30.85], [2.55, 7.1, 28.66], [0.4, 8.74, 28.66], [0.36, 7.15, 26.57], [2.49, 8.81, 26.43], [2.32, 7.03, 24.35], [0.2, 8.7, 24.44], [0.12, 6.9, 22.33], [2.25, 8.52, 22.17], [2.54, 10.37, 32.99], [0.4, 12.01, 33.11], [0.4, 10.38, 30.82], [2.54, 12.01, 30.85], [2.55, 10.38, 28.66], [0.4, 12.01, 28.66], [0.35, 10.45, 26.41], [2.49, 12.01, 26.51], [2.36, 10.56, 24.25], [0.36, 12.26, 23.72], [0.11, 10.12, 22.28], [2.23, 11.1, 21.21]], "relaxed_positions_A": [[2.14, 0.0, 7.21], [2.14, 2.73, 7.61], [4.28, 4.07, 8.14], [0.0, 1.39, 8.13], [2.14, 4.15, 9.66], [2.14, 1.31, 9.66], [4.28, 0.0, 10.28], [0.0, 2.73, 10.51], [2.14, 0.0, 12.02], [2.14, 2.73, 12.2], [0.0, 4.08, 12.89], [0.0, 1.38, 12.89], [2.14, 4.11, 14.38], [2.14, 1.35, 14.38], [4.29, 0.0, 15.04], [0.0, 2.74, 15.29], [2.15, 0.01, 16.75], [2.15, 2.75, 17.02], [0.02, 4.13, 17.67], [0.01, 1.36, 17.6], [2.17, 4.17, 19.18], [2.16, 1.3, 19.15], [0.02, 16.35, 19.76], [0.03, 2.69, 19.94], [2.14, 5.46, 7.21], [2.14, 8.19, 7.61], [4.28, 9.53, 8.14], [0.0, 6.85, 8.13], [2.14, 9.61, 9.66], [2.14, 6.77, 9.66], [4.28, 5.46, 10.28], [0.0, 8.19, 10.51], [2.14, 5.46, 12.02], [2.14, 8.19, 12.2], [0.0, 9.54, 12.89], [0.0, 6.84, 12.89], [2.14, 9.57, 14.38], [2.14, 6.81, 14.38], [0.0, 5.46, 15.04], [0.0, 8.18, 15.29], [2.16, 5.46, 16.75], [2.15, 8.17, 17.02], [0.01, 9.56, 17.6], [0.02, 6.79, 17.67], [2.16, 9.62, 19.15], [2.17, 6.75, 19.18], [0.05, 5.46, 19.94], [0.03, 8.23, 19.94], [2.14, 10.92, 7.21], [2.14, 13.65, 7.61], [4.28, 14.99, 8.14], [0.0, 12.31, 8.13], [2.14, 15.07, 9.66], [2.14, 12.23, 9.66], [4.28, 10.92, 10.28], [0.0, 13.65, 10.51], [2.14, 10.92, 12.02], [2.14, 13.65, 12.2], [0.0, 15.0, 12.89], [0.0, 12.3, 12.89], [2.14, 15.03, 14.38], [2.14, 12.27, 14.38], [0.0, 10.92, 15.04], [4.28, 13.65, 15.26], [2.15, 10.91, 16.75], [2.14, 13.65, 16.97], [4.28, 14.99, 17.63], [4.28, 12.31, 17.63], [2.11, 15.04, 19.1], [2.11, 12.26, 19.1], [0.02, 10.95, 19.76], [4.18, 13.65, 20.01], [2.46, 13.65, 33.05], [0.32, 15.28, 33.17], [0.32, 13.65, 30.88], [2.46, 15.29, 30.91], [2.46, 13.65, 28.72], [0.32, 15.29, 28.72], [0.32, 13.65, 26.44], [2.45, 15.26, 26.56], [2.49, 13.65, 24.45], [0.29, 15.03, 23.65], [1.91, 13.65, 21.81], [2.23, 16.22, 21.27], [2.46, 0.54, 33.05], [0.32, 2.18, 33.17], [0.32, 0.55, 30.88], [2.46, 2.19, 30.91], [2.46, 0.55, 28.72], [0.32, 2.18, 28.72], [0.31, 0.39, 26.39], [2.45, 2.04, 26.46], [2.35, 0.3, 24.24], [0.2, 2.2, 24.5], [0.11, 0.87, 22.31], [2.25, 2.46, 22.18], [2.46, 3.82, 33.05], [0.32, 5.46, 33.17], [0.32, 3.82, 30.88], [2.46, 5.46, 30.91], [2.46, 3.82, 28.72], [0.32, 5.46, 28.72], [0.33, 3.76, 26.62], [2.46, 5.46, 26.59], [2.32, 3.87, 24.42], [0.18, 5.46, 24.59], [0.11, 4.03, 22.39], [2.22, 5.46, 21.44], [2.46, 7.09, 33.05], [0.32, 8.73, 33.17], [0.32, 7.1, 30.88], [2.46, 8.74, 30.91], [2.46, 7.1, 28.72], [0.32, 8.74, 28.72], [0.33, 7.16, 26.62], [2.45, 8.88, 26.46], [2.32, 7.05, 24.41], [0.2, 8.72, 24.5], [0.11, 6.89, 22.39], [2.25, 8.46, 22.17], [2.46, 10.37, 33.05], [0.32, 12.01, 33.17], [0.32, 10.37, 30.88], [2.46, 12.01, 30.91], [2.46, 10.37, 28.72], [0.32, 12.01, 28.72], [0.31, 10.53, 26.39], [2.45, 12.03, 26.56], [2.35, 10.62, 24.24], [0.29, 12.27, 23.64], [0.11, 10.05, 22.31], [2.23, 11.08, 21.27]], "largest_force_eV_per_A": 0.015}, "notes_on_the_results": {"warnings": ["The joined cell has rearranged, moving an atom of Au in AuZn by 1.6 Å, and another search could end elsewhere."]}, "run_times": ["structure search with the learned potential PET-MAD and D3 (132 atoms): 182 s on 16 vCPUs (AMD EPYC).", "r²SCAN+rVV10 relaxation of a slab in our DFT code, 3 runs (60 to 132 atoms): 87 to 586 s each on 16 vCPUs (AMD EPYC, Intel Xeon).", "r²SCAN+rVV10 single point of a slab in our DFT code, 3 runs (60 to 132 atoms): 53 to 329 s each on 16 vCPUs (AMD EPYC)."]}